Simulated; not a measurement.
{"material": "amorphous Al₀.₇Ga₀.₃O₁.₅ on GaN", "family": "amorphous insulators on GaN and silicon carbide", "design": {"channel": "GaN", "host": "Al", "guest": "Ga", "share": 0.3, "nitrogen": 0}, "what": "one periodic stack of amorphous Al₀.₇Ga₀.₃O₁.₅ and GaN(0001), with two interfaces", "formula": "Al35Ga135H18N120O84", "method": "Quenched from the melt with the learned potential PET-MAD, and partly relaxed in r²SCAN with the channel's inner planes held. The barriers use this stack's line-up, HSE06 edges for the channel, and dielectric-dependent PBE0 edges for the vibrating glass. The channel is two mirrored halves, whose backs are capped with hydrogen and face each other across a gap.", "check_against_measurements": {"summary": "Barriers for holes were compared with 18 photoemission values from three groups, mostly of simple oxides on GaN. A change of insulator within one group's values was 0.63 eV off, against 1.03 eV for predicting no change, but among the metal oxides alone it was hardly better than predicting no change. Barriers for electrons failed the same check (1.6 eV off, no better than no change), and oxynitrides, the interface's own dipole and the other properties are unchecked.", "properties": {"barrier for holes": {"bar": "missed, with an error in a change of 0.63 eV, where 0.5 was allowed and predicting no change gives 1.03", "least_change_taken_as_resolved": "0.65 eV"}}, "failed": {"barrier for electrons": "an error in a change of 1.63 eV, against a bar of 0.50 and 1.60 for predicting no change"}}, "known_limit": "Against 12 measured cases on GaN and SiC, ten of this method's conduction edges were within about 0.8 eV, as often high as low. MgO's was about 3 eV too low, and that of an oxide of Al and Ti 1.5 eV too high. So a change in the barrier for electrons between insulators was no better than predicting none.", "caveats": ["By our own rule, a cell is partly crystallised if its cations' strongest Bragg peak is over half a perfect crystal's. Glassy ones have 0.15 to 0.4 of it, and some lie between.", "The hybrid's gaps of these glasses can miss those of real films by about 2 eV either way. Silica's is 9.9 eV against a measured 8.9 (Afanas'ev and Stesmans, 2000), and MgO's barriers on GaN are 2.3 eV for holes and 0.1 for electrons, against a measured 1.2 and 2.8 (Supardan and colleagues, 2019)."], "against_photoemission": "This very pair wasn't compared. In the check's Al₂O₃ on GaN, the insulator's conduction edge over the channel's valence edge is 0.13 eV above the median of 3 series of measurements (whose values span 0.8 eV), and the barrier for holes is within 0.1 eV of the median of 2 series of measurements (whose values span 0.8 eV). This design may miss by another amount.", "quench_ps": 13.8, "partly_crystallised": false, "strongest_bragg_peak_of_the_cations": 0.226, "barriers_ev": {"electrons": 1.638, "holes": 1.42}, "r2scan_gap_at_one_k_point_ev": 1.796, "largest_force_left_ev_angstrom": 0.118, "structure_from_learned_potential": {"lattice_angstrom": [[9.567, 5.524, 0.0], [-9.567, 5.524, 0.0], [0.0, 0.0, 45.476]], "sites_fractional": [["Ga", 0.9932, 0.5013, 0.6152], ["Ga", 0.1615, 0.8386, 0.6204], ["Ga", 0.9921, 0.0056, 0.6175], ["Ga", 0.1619, 0.3405, 0.6161], ["Ga", 0.3225, 0.6695, 0.6167], ["Ga", 0.3221, 0.1671, 0.6165], ["Ga", 0.4954, 0.5031, 0.6147], ["Ga", 0.6613, 0.8285, 0.622], ["Ga", 0.4953, 0.0015, 0.6145], ["Ga", 0.6589, 0.3317, 0.615], ["Ga", 0.8305, 0.665, 0.6184], ["Ga", 0.8296, 0.1646, 0.617], ["N", 0.1583, 0.672, 0.6024], ["N", 0.3281, 0.0033, 0.6033], ["N", 0.162, 0.1721, 0.6019], ["N", 0.3295, 0.5065, 0.6026], ["N", 0.4961, 0.8329, 0.6036], ["N", 0.4927, 0.3328, 0.6025], ["N", 0.6652, 0.6678, 0.6037], ["N", 0.8241, 0.9988, 0.6026], ["N", 0.6643, 0.1682, 0.6026], ["N", 0.8251, 0.4983, 0.6025], ["N", 0.9947, 0.8369, 0.6046], ["N", 0.9935, 0.3332, 0.6026], ["Ga", 0.166, 0.6683, 0.5599], ["Ga", 0.3317, 0.9999, 0.5601], ["Ga", 0.1659, 0.167, 0.5596], ["Ga", 0.3327, 0.501, 0.5596], ["Ga", 0.5007, 0.8327, 0.5605], ["Ga", 0.4987, 0.3328, 0.5595], ["Ga", 0.6677, 0.6685, 0.5606], ["Ga", 0.8318, 0.9992, 0.5604], ["Ga", 0.6671, 0.1668, 0.5595], ["Ga", 0.8324, 0.5004, 0.5596], ["Ga", 0.9997, 0.8341, 0.5611], ["Ga", 0.9989, 0.3326, 0.5597], ["N", 0.0, 0.5, 0.5458], ["N", 0.1667, 0.8333, 0.5458], ["N", 0.0, 0.0, 0.5458], ["N", 0.1667, 0.3333, 0.5458], ["N", 0.3333, 0.6667, 0.5458], ["N", 0.3333, 0.1667, 0.5458], ["N", 0.5, 0.5, 0.5458], ["N", 0.6667, 0.8333, 0.5458], ["N", 0.5, 0.0, 0.5458], ["N", 0.6667, 0.3333, 0.5458], ["N", 0.8333, 0.6667, 0.5458], ["N", 0.8333, 0.1667, 0.5458], ["Ga", 0.0, 0.5, 0.5028], ["Ga", 0.1667, 0.8333, 0.5028], ["Ga", 0.0, 0.0, 0.5028], ["Ga", 0.1667, 0.3333, 0.5028], ["Ga", 0.3333, 0.6667, 0.5028], ["Ga", 0.3333, 0.1667, 0.5028], ["Ga", 0.5, 0.5, 0.5028], ["Ga", 0.6667, 0.8333, 0.5028], ["Ga", 0.5, 0.0, 0.5028], ["Ga", 0.6667, 0.3333, 0.5028], ["Ga", 0.8333, 0.6667, 0.5028], ["Ga", 0.8333, 0.1667, 0.5028], ["N", 0.1667, 0.6667, 0.4887], ["N", 0.3333, 1.0, 0.4887], ["N", 0.1667, 0.1667, 0.4887], ["N", 0.3333, 0.5, 0.4887], ["N", 0.5, 0.8333, 0.4887], ["N", 0.5, 0.3333, 0.4887], ["N", 0.6667, 0.6667, 0.4887], ["N", 0.8333, 1.0, 0.4887], ["N", 0.6667, 0.1667, 0.4887], ["N", 0.8333, 0.5, 0.4887], ["N", 0.0, 0.8333, 0.4887], ["N", 1.0, 0.3333, 0.4887], ["Ga", 0.1667, 0.6667, 0.4456], ["Ga", 0.3333, 1.0, 0.4456], ["Ga", 0.1667, 0.1667, 0.4456], ["Ga", 0.3333, 0.5, 0.4456], ["Ga", 0.5, 0.8333, 0.4456], ["Ga", 0.5, 0.3333, 0.4456], ["Ga", 0.6667, 0.6667, 0.4456], ["Ga", 0.8333, 1.0, 0.4456], ["Ga", 0.6667, 0.1667, 0.4456], ["Ga", 0.8333, 0.5, 0.4456], ["Ga", 0.0, 0.8333, 0.4456], ["Ga", 1.0, 0.3333, 0.4456], ["N", 0.0, 0.5, 0.4316], ["N", 0.1667, 0.8333, 0.4316], ["N", 0.0, 0.0, 0.4316], ["N", 0.1667, 0.3333, 0.4316], ["N", 0.3333, 0.6667, 0.4316], ["N", 0.3333, 0.1667, 0.4316], ["N", 0.5, 0.5, 0.4316], ["N", 0.6667, 0.8333, 0.4316], ["N", 0.5, 0.0, 0.4316], ["N", 0.6667, 0.3333, 0.4316], ["N", 0.8333, 0.6667, 0.4316], ["N", 0.8333, 0.1667, 0.4316], ["Ga", 0.0, 0.5, 0.3885], ["Ga", 0.1667, 0.8333, 0.3885], ["Ga", 0.0, 0.0, 0.3885], ["Ga", 0.1667, 0.3333, 0.3885], ["Ga", 0.3333, 0.6667, 0.3885], ["Ga", 0.3333, 0.1667, 0.3885], ["Ga", 0.5, 0.5, 0.3885], ["Ga", 0.6667, 0.8333, 0.3885], ["Ga", 0.5, 0.0, 0.3885], ["Ga", 0.6667, 0.3333, 0.3885], ["Ga", 0.8333, 0.6667, 0.3885], ["Ga", 0.8333, 0.1667, 0.3885], ["N", 0.1667, 0.6667, 0.3745], ["N", 0.3333, 1.0, 0.3745], ["N", 0.1667, 0.1667, 0.3745], ["N", 0.3333, 0.5, 0.3745], ["N", 0.5, 0.8333, 0.3745], ["N", 0.5, 0.3333, 0.3745], ["N", 0.6667, 0.6667, 0.3745], ["N", 0.8333, 1.0, 0.3745], ["N", 0.6667, 0.1667, 0.3745], ["N", 0.8333, 0.5, 0.3745], ["N", 0.0, 0.8333, 0.3745], ["N", 1.0, 0.3333, 0.3745], ["H", 0.3333, 1.0, 0.352], ["H", 0.1667, 0.1667, 0.352], ["H", 0.3333, 0.5, 0.352], ["H", 0.5, 0.8333, 0.352], ["H", 0.6667, 0.6667, 0.352], ["H", 0.6667, 0.1667, 0.352], ["H", 0.8333, 0.5, 0.352], ["H", 0.0, 0.8333, 0.352], ["H", 1.0, 0.3333, 0.352], ["Ga", 0.0074, 0.505, 0.0033], ["Ga", 0.1788, 0.8327, 0.0002], ["Ga", 0.0044, 0.993, 0.996], ["Ga", 0.1732, 0.3293, 0.9996], ["Ga", 0.3345, 0.6579, 0.0013], ["Ga", 0.3351, 0.1609, 0.0033], ["Ga", 0.5031, 0.4919, 0.9996], ["Ga", 0.6691, 0.8372, 0.9995], ["Ga", 0.5045, 0.9991, 0.0023], ["Ga", 0.6755, 0.3355, 0.0007], ["Ga", 0.8318, 0.6705, 0.9957], ["Ga", 0.842, 0.172, 0.0024], ["N", 0.1733, 0.6659, 0.0162], ["N", 0.3394, 0.9981, 0.0162], ["N", 0.1649, 0.1595, 0.0141], ["N", 0.3392, 0.4929, 0.0148], ["N", 0.5002, 0.8294, 0.0141], ["N", 0.5055, 0.329, 0.0142], ["N", 0.6655, 0.6662, 0.0126], ["N", 0.8411, 0.0006, 0.0127], ["N", 0.6727, 0.1686, 0.0154], ["N", 0.8373, 0.5069, 0.0138], ["N", 0.0047, 0.8292, 0.0116], ["N", 0.0098, 0.3361, 0.0145], ["Ga", 0.1679, 0.6673, 0.0581], ["Ga", 0.3337, 0.9991, 0.0582], ["Ga", 0.1651, 0.1651, 0.0569], ["Ga", 0.334, 0.4987, 0.0573], ["Ga", 0.4999, 0.8324, 0.0572], ["Ga", 0.501, 0.3333, 0.0574], ["Ga", 0.6668, 0.6665, 0.0562], ["Ga", 0.8351, 0.9996, 0.0565], ["Ga", 0.6672, 0.1674, 0.0578], ["Ga", 0.8337, 0.5021, 0.0569], ["Ga", 0.0003, 0.8326, 0.0556], ["Ga", 0.002, 0.3339, 0.0575], ["N", 0.0, 0.5, 0.0712], ["N", 0.1667, 0.8333, 0.0712], ["N", 0.0, 0.0, 0.0712], ["N", 0.1667, 0.3333, 0.0712], ["N", 0.3333, 0.6667, 0.0712], ["N", 0.3333, 0.1667, 0.0712], ["N", 0.5, 0.5, 0.0712], ["N", 0.6667, 0.8333, 0.0712], ["N", 0.5, 0.0, 0.0712], ["N", 0.6667, 0.3333, 0.0712], ["N", 0.8333, 0.6667, 0.0712], ["N", 0.8333, 0.1667, 0.0712], ["Ga", 0.0, 0.5, 0.1142], ["Ga", 0.1667, 0.8333, 0.1142], ["Ga", 0.0, 0.0, 0.1142], ["Ga", 0.1667, 0.3333, 0.1142], ["Ga", 0.3333, 0.6667, 0.1142], ["Ga", 0.3333, 0.1667, 0.1142], ["Ga", 0.5, 0.5, 0.1142], ["Ga", 0.6667, 0.8333, 0.1142], ["Ga", 0.5, 0.0, 0.1142], ["Ga", 0.6667, 0.3333, 0.1142], ["Ga", 0.8333, 0.6667, 0.1142], ["Ga", 0.8333, 0.1667, 0.1142], ["N", 0.1667, 0.6667, 0.1283], ["N", 0.3333, 1.0, 0.1283], ["N", 0.1667, 0.1667, 0.1283], ["N", 0.3333, 0.5, 0.1283], ["N", 0.5, 0.8333, 0.1283], ["N", 0.5, 0.3333, 0.1283], ["N", 0.6667, 0.6667, 0.1283], ["N", 0.8333, 1.0, 0.1283], ["N", 0.6667, 0.1667, 0.1283], ["N", 0.8333, 0.5, 0.1283], ["N", 0.0, 0.8333, 0.1283], ["N", 1.0, 0.3333, 0.1283], ["Ga", 0.1667, 0.6667, 0.1713], ["Ga", 0.3333, 1.0, 0.1713], ["Ga", 0.1667, 0.1667, 0.1713], ["Ga", 0.3333, 0.5, 0.1713], ["Ga", 0.5, 0.8333, 0.1713], ["Ga", 0.5, 0.3333, 0.1713], ["Ga", 0.6667, 0.6667, 0.1713], ["Ga", 0.8333, 1.0, 0.1713], ["Ga", 0.6667, 0.1667, 0.1713], ["Ga", 0.8333, 0.5, 0.1713], ["Ga", 0.0, 0.8333, 0.1713], ["Ga", 1.0, 0.3333, 0.1713], ["N", 0.0, 0.5, 0.1854], ["N", 0.1667, 0.8333, 0.1854], ["N", 0.0, 0.0, 0.1854], ["N", 0.1667, 0.3333, 0.1854], ["N", 0.3333, 0.6667, 0.1854], ["N", 0.3333, 0.1667, 0.1854], ["N", 0.5, 0.5, 0.1854], ["N", 0.6667, 0.8333, 0.1854], ["N", 0.5, 0.0, 0.1854], ["N", 0.6667, 0.3333, 0.1854], ["N", 0.8333, 0.6667, 0.1854], ["N", 0.8333, 0.1667, 0.1854], ["Ga", 0.0, 0.5, 0.2284], ["Ga", 0.1667, 0.8333, 0.2284], ["Ga", 0.0, 0.0, 0.2284], ["Ga", 0.1667, 0.3333, 0.2284], ["Ga", 0.3333, 0.6667, 0.2284], ["Ga", 0.3333, 0.1667, 0.2284], ["Ga", 0.5, 0.5, 0.2284], ["Ga", 0.6667, 0.8333, 0.2284], ["Ga", 0.5, 0.0, 0.2284], ["Ga", 0.6667, 0.3333, 0.2284], ["Ga", 0.8333, 0.6667, 0.2284], ["Ga", 0.8333, 0.1667, 0.2284], ["N", 0.1667, 0.6667, 0.2425], ["N", 0.3333, 1.0, 0.2425], ["N", 0.1667, 0.1667, 0.2425], ["N", 0.3333, 0.5, 0.2425], ["N", 0.5, 0.8333, 0.2425], ["N", 0.5, 0.3333, 0.2425], ["N", 0.6667, 0.6667, 0.2425], ["N", 0.8333, 1.0, 0.2425], ["N", 0.6667, 0.1667, 0.2425], ["N", 0.8333, 0.5, 0.2425], ["N", 0.0, 0.8333, 0.2425], ["N", 1.0, 0.3333, 0.2425], ["H", 0.3333, 1.0, 0.2649], ["H", 0.1667, 0.1667, 0.2649], ["H", 0.3333, 0.5, 0.2649], ["H", 0.5, 0.8333, 0.2649], ["H", 0.6667, 0.6667, 0.2649], ["H", 0.6667, 0.1667, 0.2649], ["H", 0.8333, 0.5, 0.2649], ["H", 0.0, 0.8333, 0.2649], ["H", 1.0, 0.3333, 0.2649], ["O", 0.9899, 0.1577, 0.8831], ["Al", 0.4857, 0.3312, 0.6699], ["O", 0.5333, 0.0315, 0.9617], ["O", 0.3421, 0.5671, 0.7034], ["O", 0.4596, 0.8786, 0.7082], ["O", 0.2431, 0.8257, 0.9634], ["Ga", 0.5393, 0.873, 0.7866], ["Al", 0.0327, 0.5775, 0.8975], ["Al", 0.1282, 0.8949, 0.8585], ["O", 0.2772, 0.2358, 0.7591], ["Al", 0.5636, 0.6291, 0.7834], ["Al", 0.1819, 0.6604, 0.9469], ["Ga", 0.1814, 0.0382, 0.7533], ["O", 0.958, 0.9041, 0.6938], ["O", 0.2544, 0.3028, 0.8478], ["Al", 0.3565, 0.2245, 0.8377], ["Al", 0.6886, 0.0419, 0.9456], ["Ga", 0.6474, 0.0847, 0.8454], ["O", 0.9684, 0.4113, 0.8093], ["Ga", 0.7241, 0.3223, 0.7376], ["Al", 0.3553, 0.6095, 0.8916], ["Al", 0.1825, 0.6503, 0.841], ["Al", 0.1323, 0.7949, 0.7931], ["O", 0.7597, 0.4658, 0.7105], ["O", 0.4787, 0.3648, 0.7058], ["Ga", 0.6536, 0.1562, 0.6721], ["Al", 0.3421, 0.477, 0.9419], ["O", 0.5316, 0.7505, 0.6597], ["O", 0.7893, 0.2652, 0.8553], ["O", 0.7858, 0.7909, 0.8536], ["O", 0.2679, 0.5618, 0.8539], ["O", 0.2645, 0.9696, 0.7797], ["O", 0.4261, 0.2161, 0.8045], ["O", 0.8035, 0.859, 0.911], ["Ga", 0.8619, 0.2225, 0.8888], ["O", 0.4754, 0.9697, 0.7583], ["O", 0.5012, 0.4891, 0.6554], ["Al", 0.8738, 0.4322, 0.8371], ["O", 0.1716, 0.8783, 0.6591], ["Al", 0.3848, 0.8882, 0.8818], ["O", 0.0095, 0.6919, 0.9202], ["O", 0.4939, 0.3079, 0.8637], ["O", 0.7387, 0.7082, 0.7923], ["O", 0.5041, 0.2209, 0.924], ["Al", 0.1899, 0.1487, 0.9442], ["Al", 0.6249, 0.5042, 0.7209], ["O", 0.7347, 0.9832, 0.8564], ["Ga", 0.4087, 0.1463, 0.8884], ["Al", 0.0031, 0.375, 0.7745], ["O", 0.0355, 0.8139, 0.8247], ["Ga", 0.6305, 0.9941, 0.7292], ["O", 0.8016, 0.7118, 0.9568], ["Al", 0.1538, 0.5172, 0.676], ["O", 0.2676, 0.0655, 0.8555], ["O", 0.0164, 0.5132, 0.9624], ["Ga", 0.837, 0.7121, 0.823], ["O", 0.831, 0.2007, 0.9621], ["O", 0.5593, 0.0352, 0.809], ["O", 0.2639, 0.4265, 0.9048], ["O", 0.7081, 0.9713, 0.7648], ["O", 0.0458, 0.5055, 0.7058], ["Ga", 0.6287, 0.4945, 0.8688], ["Al", 0.4929, 0.6042, 0.682], ["O", 0.5652, 0.2533, 0.7616], ["O", 0.7709, 0.524, 0.8401], ["O", 0.2051, 0.3079, 0.9596], ["O", 0.3156, 0.2093, 0.6575], ["O", 0.0154, 0.5514, 0.8595], ["Al", 0.8745, 0.9496, 0.8766], ["O", 0.1829, 0.3871, 0.6572], ["O", 0.9014, 0.421, 0.7526], ["O", 0.8016, 0.0115, 0.7146], ["Al", 0.4314, 0.8248, 0.6712], ["Ga", 0.8788, 0.0251, 0.6781], ["O", 0.7183, 0.0957, 0.9104], ["Ga", 0.3647, 0.4911, 0.8351], ["O", 0.474, 0.7, 0.761], ["Al", 0.3327, 0.8852, 0.7333], ["O", 0.2417, 0.1764, 0.9076], ["Al", 0.8108, 0.7537, 0.6801], ["O", 0.211, 0.6353, 0.9094], ["Al", 0.8812, 0.0309, 0.7513], ["Al", 0.1549, 0.2835, 0.7447], ["O", 0.6175, 0.293, 0.6566], ["Al", 0.5932, 0.3969, 0.9358], ["Al", 0.3164, 0.6075, 0.7406], ["O", 0.5183, 0.5807, 0.8613], ["O", 0.2345, 0.964, 0.7205], ["Ga", 0.6616, 0.734, 0.9342], ["O", 0.6696, 0.5185, 0.9078], ["O", 0.6666, 0.1666, 0.7128], ["O", 0.6559, 0.6574, 0.7016], ["O", 0.5666, 0.5014, 0.7566], ["O", 0.3115, 0.1165, 0.9638], ["O", 0.5013, 0.9951, 0.6559], ["O", 0.7161, 0.3786, 0.9597], ["Al", 0.464, 0.0929, 0.7852], ["O", 0.0316, 0.1077, 0.6535], ["O", 0.7903, 0.8608, 0.6534], ["Al", 0.0344, 0.6116, 0.737], ["O", 0.0192, 0.9116, 0.8846], ["O", 0.2742, 0.6817, 0.6573], ["O", 0.9217, 0.3943, 0.9099], ["O", 0.5305, 0.7468, 0.8144], ["O", 0.2214, 0.8015, 0.8635], ["O", 0.6676, 0.8797, 0.9596], ["Al", 0.0996, 0.8733, 0.6929], ["Al", 0.4018, 0.0486, 0.9433], ["O", 0.8019, 0.1399, 0.6583], ["O", 0.2902, 0.5926, 0.9629], ["Ga", 0.6091, 0.7847, 0.8516], ["O", 0.9908, 0.4935, 0.6552], ["O", 0.5008, 0.0552, 0.8681], ["O", 0.0012, 0.9789, 0.7568], ["O", 0.2262, 0.7201, 0.8067], ["O", 0.0025, 0.7011, 0.7064], ["O", 0.335, 0.9638, 0.9104], ["O", 0.4677, 0.7879, 0.8787], ["O", 0.1318, 0.2272, 0.7088], ["O", 0.0136, 0.6975, 0.767], ["O", 0.1853, 0.4501, 0.7581], ["Ga", 0.9488, 0.8206, 0.9243], ["Al", 0.8656, 0.3677, 0.9468], ["O", 0.4896, 0.4543, 0.9585], ["Al", 0.454, 0.3376, 0.7745], ["O", 0.9833, 0.2111, 0.7621], ["Al", 0.1811, 0.2646, 0.8848], ["Al", 0.9168, 0.5486, 0.684], ["O", 0.2306, 0.7068, 0.7396], ["O", 0.4336, 0.4646, 0.8011], ["Al", 0.1791, 0.2364, 0.6729], ["O", 0.8377, 0.6325, 0.6594], ["O", 0.0325, 0.993, 0.9542], ["O", 0.4781, 0.6341, 0.9229]]}, "structure_after_r2scan": {"lattice_angstrom": [[9.567, 5.524, 0.0], [-9.567, 5.524, 0.0], [0.0, 0.0, 45.476]], "sites_fractional": [["Ga", 0.9935, 0.5015, 0.6153], ["Ga", 0.1614, 0.8386, 0.6203], ["Ga", 0.9917, 0.0054, 0.6175], ["Ga", 0.1618, 0.3401, 0.6161], ["Ga", 0.323, 0.6698, 0.6167], ["Ga", 0.3222, 0.1673, 0.6164], ["Ga", 0.4954, 0.5031, 0.6147], ["Ga", 0.6618, 0.8283, 0.622], ["Ga", 0.4954, 0.0014, 0.6146], ["Ga", 0.659, 0.3315, 0.6151], ["Ga", 0.8308, 0.6651, 0.6184], ["Ga", 0.8295, 0.1646, 0.6171], ["N", 0.1587, 0.6721, 0.6024], ["N", 0.3284, 0.0034, 0.6034], ["N", 0.1621, 0.1722, 0.6018], ["N", 0.3295, 0.5063, 0.6026], ["N", 0.4963, 0.833, 0.6035], ["N", 0.493, 0.333, 0.6024], ["N", 0.6653, 0.6677, 0.6037], ["N", 0.8242, 0.9991, 0.6026], ["N", 0.6642, 0.1681, 0.6025], ["N", 0.8252, 0.4983, 0.6026], ["N", 0.9947, 0.837, 0.6046], ["N", 0.9936, 0.3333, 0.6027], ["Ga", 0.166, 0.6684, 0.56], ["Ga", 0.3318, 0.9999, 0.5602], ["Ga", 0.1659, 0.1671, 0.5596], ["Ga", 0.3326, 0.5011, 0.5596], ["Ga", 0.5007, 0.8328, 0.5605], ["Ga", 0.4988, 0.3329, 0.5596], ["Ga", 0.6678, 0.6686, 0.5607], ["Ga", 0.8318, 0.9993, 0.5604], ["Ga", 0.6672, 0.1668, 0.5596], ["Ga", 0.8324, 0.5004, 0.5597], ["Ga", 0.9997, 0.8341, 0.5611], ["Ga", 0.9989, 0.3326, 0.5598], ["N", 0.0, 0.5, 0.5458], ["N", 0.1667, 0.8333, 0.5458], ["N", 0.0, 0.0, 0.5458], ["N", 0.1667, 0.3333, 0.5458], ["N", 0.3333, 0.6667, 0.5458], ["N", 0.3333, 0.1667, 0.5458], ["N", 0.5, 0.5, 0.5458], ["N", 0.6667, 0.8333, 0.5458], ["N", 0.5, 0.0, 0.5458], ["N", 0.6667, 0.3333, 0.5458], ["N", 0.8333, 0.6667, 0.5458], ["N", 0.8333, 0.1667, 0.5458], ["Ga", 0.0, 0.5, 0.5028], ["Ga", 0.1667, 0.8333, 0.5028], ["Ga", 0.0, 0.0, 0.5028], ["Ga", 0.1667, 0.3333, 0.5028], ["Ga", 0.3333, 0.6667, 0.5028], ["Ga", 0.3333, 0.1667, 0.5028], ["Ga", 0.5, 0.5, 0.5028], ["Ga", 0.6667, 0.8333, 0.5028], ["Ga", 0.5, 0.0, 0.5028], ["Ga", 0.6667, 0.3333, 0.5028], ["Ga", 0.8333, 0.6667, 0.5028], ["Ga", 0.8333, 0.1667, 0.5028], ["N", 0.1667, 0.6667, 0.4887], ["N", 0.3333, 1.0, 0.4887], ["N", 0.1667, 0.1667, 0.4887], ["N", 0.3333, 0.5, 0.4887], ["N", 0.5, 0.8333, 0.4887], ["N", 0.5, 0.3333, 0.4887], ["N", 0.6667, 0.6667, 0.4887], ["N", 0.8333, 1.0, 0.4887], ["N", 0.6667, 0.1667, 0.4887], ["N", 0.8333, 0.5, 0.4887], ["N", 0.0, 0.8333, 0.4887], ["N", 1.0, 0.3333, 0.4887], ["Ga", 0.1667, 0.6667, 0.4456], ["Ga", 0.3333, 1.0, 0.4456], ["Ga", 0.1667, 0.1667, 0.4456], ["Ga", 0.3333, 0.5, 0.4456], ["Ga", 0.5, 0.8333, 0.4456], ["Ga", 0.5, 0.3333, 0.4456], ["Ga", 0.6667, 0.6667, 0.4456], ["Ga", 0.8333, 1.0, 0.4456], ["Ga", 0.6667, 0.1667, 0.4456], ["Ga", 0.8333, 0.5, 0.4456], ["Ga", 0.0, 0.8333, 0.4456], ["Ga", 1.0, 0.3333, 0.4456], ["N", 0.0, 0.5, 0.4316], ["N", 0.1667, 0.8333, 0.4316], ["N", 0.0, 0.0, 0.4316], ["N", 0.1667, 0.3333, 0.4316], ["N", 0.3333, 0.6667, 0.4316], ["N", 0.3333, 0.1667, 0.4316], ["N", 0.5, 0.5, 0.4316], ["N", 0.6667, 0.8333, 0.4316], ["N", 0.5, 0.0, 0.4316], ["N", 0.6667, 0.3333, 0.4316], ["N", 0.8333, 0.6667, 0.4316], ["N", 0.8333, 0.1667, 0.4316], ["Ga", 0.0, 0.5, 0.3885], ["Ga", 0.1667, 0.8333, 0.3885], ["Ga", 0.0, 0.0, 0.3885], ["Ga", 0.1667, 0.3333, 0.3885], ["Ga", 0.3333, 0.6667, 0.3885], ["Ga", 0.3333, 0.1667, 0.3885], ["Ga", 0.5, 0.5, 0.3885], ["Ga", 0.6667, 0.8333, 0.3885], ["Ga", 0.5, 0.0, 0.3885], ["Ga", 0.6667, 0.3333, 0.3885], ["Ga", 0.8333, 0.6667, 0.3885], ["Ga", 0.8333, 0.1667, 0.3885], ["N", 0.1667, 0.6667, 0.3745], ["N", 0.3333, 1.0, 0.3745], ["N", 0.1667, 0.1667, 0.3745], ["N", 0.3333, 0.5, 0.3745], ["N", 0.5, 0.8333, 0.3745], ["N", 0.5, 0.3333, 0.3745], ["N", 0.6667, 0.6667, 0.3745], ["N", 0.8333, 1.0, 0.3745], ["N", 0.6667, 0.1667, 0.3745], ["N", 0.8333, 0.5, 0.3745], ["N", 0.0, 0.8333, 0.3745], ["N", 1.0, 0.3333, 0.3745], ["H", 0.3333, 1.0, 0.352], ["H", 0.1667, 0.1667, 0.352], ["H", 0.3333, 0.5, 0.352], ["H", 0.5, 0.8333, 0.352], ["H", 0.6667, 0.6667, 0.352], ["H", 0.6667, 0.1667, 0.352], ["H", 0.8333, 0.5, 0.352], ["H", 0.0, 0.8333, 0.352], ["H", 1.0, 0.3333, 0.352], ["Ga", 0.0073, 0.5044, 0.003], ["Ga", 0.1776, 0.8313, 0.0002], ["Ga", 0.0052, 0.9934, 0.996], ["Ga", 0.1738, 0.3294, 0.9994], ["Ga", 0.3343, 0.6578, 0.001], ["Ga", 0.3354, 0.1606, 0.0029], ["Ga", 0.5034, 0.4921, 0.9994], ["Ga", 0.6695, 0.8371, 0.9993], ["Ga", 0.5038, 0.9987, 0.0019], ["Ga", 0.6758, 0.3355, 0.0004], ["Ga", 0.8321, 0.6709, 0.9956], ["Ga", 0.8419, 0.1714, 0.0022], ["N", 0.1731, 0.6647, 0.0163], ["N", 0.339, 0.9976, 0.016], ["N", 0.166, 0.1598, 0.014], ["N", 0.3395, 0.493, 0.0147], ["N", 0.5005, 0.8295, 0.014], ["N", 0.506, 0.3291, 0.014], ["N", 0.666, 0.6664, 0.0126], ["N", 0.8416, 0.0007, 0.0127], ["N", 0.6725, 0.1684, 0.0152], ["N", 0.8377, 0.5068, 0.0137], ["N", 0.0045, 0.8294, 0.0117], ["N", 0.01, 0.3356, 0.0144], ["Ga", 0.1678, 0.6671, 0.058], ["Ga", 0.3337, 0.9991, 0.058], ["Ga", 0.1652, 0.1652, 0.0568], ["Ga", 0.3341, 0.4987, 0.0571], ["Ga", 0.4998, 0.8324, 0.057], ["Ga", 0.5011, 0.3332, 0.0572], ["Ga", 0.6667, 0.6665, 0.0561], ["Ga", 0.8352, 0.9997, 0.0564], ["Ga", 0.667, 0.1673, 0.0576], ["Ga", 0.8337, 0.5021, 0.0567], ["Ga", 0.0002, 0.8326, 0.0556], ["Ga", 0.0021, 0.3339, 0.0574], ["N", 0.0, 0.5, 0.0712], ["N", 0.1667, 0.8333, 0.0712], ["N", 0.0, 0.0, 0.0712], ["N", 0.1667, 0.3333, 0.0712], ["N", 0.3333, 0.6667, 0.0712], ["N", 0.3333, 0.1667, 0.0712], ["N", 0.5, 0.5, 0.0712], ["N", 0.6667, 0.8333, 0.0712], ["N", 0.5, 0.0, 0.0712], ["N", 0.6667, 0.3333, 0.0712], ["N", 0.8333, 0.6667, 0.0712], ["N", 0.8333, 0.1667, 0.0712], ["Ga", 0.0, 0.5, 0.1142], ["Ga", 0.1667, 0.8333, 0.1142], ["Ga", 0.0, 0.0, 0.1142], ["Ga", 0.1667, 0.3333, 0.1142], ["Ga", 0.3333, 0.6667, 0.1142], ["Ga", 0.3333, 0.1667, 0.1142], ["Ga", 0.5, 0.5, 0.1142], ["Ga", 0.6667, 0.8333, 0.1142], ["Ga", 0.5, 0.0, 0.1142], ["Ga", 0.6667, 0.3333, 0.1142], ["Ga", 0.8333, 0.6667, 0.1142], ["Ga", 0.8333, 0.1667, 0.1142], ["N", 0.1667, 0.6667, 0.1283], ["N", 0.3333, 1.0, 0.1283], ["N", 0.1667, 0.1667, 0.1283], ["N", 0.3333, 0.5, 0.1283], ["N", 0.5, 0.8333, 0.1283], ["N", 0.5, 0.3333, 0.1283], ["N", 0.6667, 0.6667, 0.1283], ["N", 0.8333, 1.0, 0.1283], ["N", 0.6667, 0.1667, 0.1283], ["N", 0.8333, 0.5, 0.1283], ["N", 0.0, 0.8333, 0.1283], ["N", 1.0, 0.3333, 0.1283], ["Ga", 0.1667, 0.6667, 0.1713], ["Ga", 0.3333, 1.0, 0.1713], ["Ga", 0.1667, 0.1667, 0.1713], ["Ga", 0.3333, 0.5, 0.1713], ["Ga", 0.5, 0.8333, 0.1713], ["Ga", 0.5, 0.3333, 0.1713], ["Ga", 0.6667, 0.6667, 0.1713], ["Ga", 0.8333, 1.0, 0.1713], ["Ga", 0.6667, 0.1667, 0.1713], ["Ga", 0.8333, 0.5, 0.1713], ["Ga", 0.0, 0.8333, 0.1713], ["Ga", 1.0, 0.3333, 0.1713], ["N", 0.0, 0.5, 0.1854], ["N", 0.1667, 0.8333, 0.1854], ["N", 0.0, 0.0, 0.1854], ["N", 0.1667, 0.3333, 0.1854], ["N", 0.3333, 0.6667, 0.1854], ["N", 0.3333, 0.1667, 0.1854], ["N", 0.5, 0.5, 0.1854], ["N", 0.6667, 0.8333, 0.1854], ["N", 0.5, 0.0, 0.1854], ["N", 0.6667, 0.3333, 0.1854], ["N", 0.8333, 0.6667, 0.1854], ["N", 0.8333, 0.1667, 0.1854], ["Ga", 0.0, 0.5, 0.2284], ["Ga", 0.1667, 0.8333, 0.2284], ["Ga", 0.0, 0.0, 0.2284], ["Ga", 0.1667, 0.3333, 0.2284], ["Ga", 0.3333, 0.6667, 0.2284], ["Ga", 0.3333, 0.1667, 0.2284], ["Ga", 0.5, 0.5, 0.2284], ["Ga", 0.6667, 0.8333, 0.2284], ["Ga", 0.5, 0.0, 0.2284], ["Ga", 0.6667, 0.3333, 0.2284], ["Ga", 0.8333, 0.6667, 0.2284], ["Ga", 0.8333, 0.1667, 0.2284], ["N", 0.1667, 0.6667, 0.2425], ["N", 0.3333, 1.0, 0.2425], ["N", 0.1667, 0.1667, 0.2425], ["N", 0.3333, 0.5, 0.2425], ["N", 0.5, 0.8333, 0.2425], ["N", 0.5, 0.3333, 0.2425], ["N", 0.6667, 0.6667, 0.2425], ["N", 0.8333, 1.0, 0.2425], ["N", 0.6667, 0.1667, 0.2425], ["N", 0.8333, 0.5, 0.2425], ["N", 0.0, 0.8333, 0.2425], ["N", 1.0, 0.3333, 0.2425], ["H", 0.3333, 1.0, 0.2649], ["H", 0.1667, 0.1667, 0.2649], ["H", 0.3333, 0.5, 0.2649], ["H", 0.5, 0.8333, 0.2649], ["H", 0.6667, 0.6667, 0.2649], ["H", 0.6667, 0.1667, 0.2649], ["H", 0.8333, 0.5, 0.2649], ["H", 0.0, 0.8333, 0.2649], ["H", 1.0, 0.3333, 0.2649], ["O", 0.9908, 0.1563, 0.8831], ["Al", 0.4857, 0.331, 0.6699], ["O", 0.5346, 0.0324, 0.9614], ["O", 0.3423, 0.5674, 0.7032], ["O", 0.4598, 0.8793, 0.7082], ["O", 0.2364, 0.8197, 0.9635], ["Ga", 0.5418, 0.8732, 0.7867], ["Al", 0.0322, 0.575, 0.8973], ["Al", 0.13, 0.8946, 0.8586], ["O", 0.2786, 0.2352, 0.7586], ["Al", 0.5644, 0.6283, 0.7834], ["Al", 0.1803, 0.6577, 0.9468], ["Ga", 0.1831, 0.0371, 0.7533], ["O", 0.9586, 0.9036, 0.6938], ["O", 0.2539, 0.3024, 0.8478], ["Al", 0.3559, 0.2243, 0.8374], ["Al", 0.6892, 0.0409, 0.9454], ["Ga", 0.6486, 0.0838, 0.8454], ["O", 0.9682, 0.4086, 0.8091], ["Ga", 0.7258, 0.3224, 0.7379], ["Al", 0.3563, 0.6091, 0.8914], ["Al", 0.1848, 0.6514, 0.8413], ["Al", 0.1341, 0.7939, 0.7931], ["O", 0.7599, 0.4647, 0.7105], ["O", 0.4785, 0.3646, 0.7057], ["Ga", 0.653, 0.1553, 0.6724], ["Al", 0.3429, 0.4775, 0.9417], ["O", 0.532, 0.7503, 0.6597], ["O", 0.7908, 0.2645, 0.8552], ["O", 0.7878, 0.7907, 0.8532], ["O", 0.269, 0.5616, 0.854], ["O", 0.2669, 0.9663, 0.7787], ["O", 0.4231, 0.213, 0.8042], ["O", 0.8039, 0.857, 0.9108], ["Ga", 0.8621, 0.22, 0.8886], ["O", 0.4788, 0.9708, 0.7582], ["O", 0.5012, 0.489, 0.6553], ["Al", 0.8751, 0.4311, 0.837], ["O", 0.1703, 0.8779, 0.6589], ["Al", 0.3871, 0.8894, 0.8821], ["O", 0.0085, 0.6891, 0.9198], ["O", 0.4949, 0.3091, 0.863], ["O", 0.7396, 0.7062, 0.7921], ["O", 0.5091, 0.2265, 0.923], ["Al", 0.1915, 0.1487, 0.944], ["Al", 0.6251, 0.5031, 0.721], ["O", 0.7362, 0.9828, 0.8565], ["Ga", 0.4117, 0.1475, 0.8876], ["Al", 0.0037, 0.3728, 0.7744], ["O", 0.0382, 0.8142, 0.8247], ["Ga", 0.6311, 0.9937, 0.7294], ["O", 0.8026, 0.7105, 0.9566], ["Al", 0.156, 0.5176, 0.6763], ["O", 0.2685, 0.0655, 0.8554], ["O", 0.0155, 0.5105, 0.9622], ["Ga", 0.8396, 0.7116, 0.8227], ["O", 0.8311, 0.1999, 0.962], ["O", 0.5613, 0.0355, 0.809], ["O", 0.2659, 0.426, 0.9047], ["O", 0.7096, 0.97, 0.7649], ["O", 0.0466, 0.5054, 0.7057], ["Ga", 0.6304, 0.4955, 0.8684], ["Al", 0.4933, 0.6041, 0.682], ["O", 0.5669, 0.2534, 0.7618], ["O", 0.7725, 0.5229, 0.8398], ["O", 0.2072, 0.3081, 0.9594], ["O", 0.3157, 0.2107, 0.6571], ["O", 0.017, 0.5506, 0.8593], ["Al", 0.8757, 0.9482, 0.8765], ["O", 0.1831, 0.3868, 0.6571], ["O", 0.9036, 0.42, 0.7524], ["O", 0.8012, 0.0099, 0.7145], ["Al", 0.4319, 0.8243, 0.6715], ["Ga", 0.8796, 0.0242, 0.6783], ["O", 0.7177, 0.0954, 0.9102], ["Ga", 0.3655, 0.4908, 0.835], ["O", 0.4749, 0.6993, 0.7609], ["Al", 0.3335, 0.8852, 0.734], ["O", 0.2428, 0.1759, 0.9075], ["Al", 0.8118, 0.7532, 0.6802], ["O", 0.2094, 0.6317, 0.9094], ["Al", 0.8818, 0.0291, 0.7512], ["Al", 0.1548, 0.2809, 0.7446], ["O", 0.616, 0.2912, 0.6564], ["Al", 0.5967, 0.4012, 0.9355], ["Al", 0.3172, 0.6063, 0.7406], ["O", 0.5189, 0.5805, 0.8612], ["O", 0.2363, 0.9636, 0.7202], ["Ga", 0.6622, 0.7325, 0.934], ["O", 0.6719, 0.5218, 0.9074], ["O", 0.6672, 0.1666, 0.7129], ["O", 0.656, 0.656, 0.7013], ["O", 0.5666, 0.5005, 0.7565], ["O", 0.3162, 0.1197, 0.9633], ["O", 0.5018, 0.9942, 0.6559], ["O", 0.7161, 0.3778, 0.9594], ["Al", 0.466, 0.0928, 0.7852], ["O", 0.0314, 0.1077, 0.6533], ["O", 0.7915, 0.8602, 0.6533], ["Al", 0.0361, 0.611, 0.7372], ["O", 0.0203, 0.9099, 0.8847], ["O", 0.2753, 0.6817, 0.6572], ["O", 0.9214, 0.3922, 0.9096], ["O", 0.5328, 0.7464, 0.8143], ["O", 0.2233, 0.8019, 0.8639], ["O", 0.6683, 0.879, 0.9594], ["Al", 0.1001, 0.8727, 0.693], ["Al", 0.4114, 0.0595, 0.9424], ["O", 0.8002, 0.1382, 0.6582], ["O", 0.2906, 0.5919, 0.9627], ["Ga", 0.6108, 0.7842, 0.8515], ["O", 0.9924, 0.4941, 0.6552], ["O", 0.5015, 0.0553, 0.8678], ["O", 0.0034, 0.9793, 0.757], ["O", 0.2285, 0.7205, 0.8071], ["O", 0.0039, 0.7008, 0.7066], ["O", 0.3391, 0.9656, 0.9107], ["O", 0.468, 0.7877, 0.8787], ["O", 0.1307, 0.2249, 0.7087], ["O", 0.0148, 0.6957, 0.7673], ["O", 0.1857, 0.4481, 0.7578], ["Ga", 0.9489, 0.8184, 0.9238], ["Al", 0.865, 0.3659, 0.9464], ["O", 0.4917, 0.4559, 0.9582], ["Al", 0.4545, 0.3369, 0.7746], ["O", 0.9834, 0.2093, 0.7619], ["Al", 0.1819, 0.2638, 0.8847], ["Al", 0.9186, 0.5481, 0.6842], ["O", 0.2321, 0.7063, 0.7396], ["O", 0.4345, 0.4637, 0.8011], ["Al", 0.1785, 0.2357, 0.6729], ["O", 0.8389, 0.6323, 0.6594], ["O", 0.0347, 0.9942, 0.9545], ["O", 0.4789, 0.6346, 0.9228]]}, "definitions": "The barrier for holes is the channel's valence edge less the insulator's, and that for electrons is the insulator's conduction edge less the channel's. By our own rule, the glass's valence edge passes over one filled level for every 20 anions, which in oxides usually puts it 0.2 to 0.7 eV under the highest, and with nitrogen can put it further. Its conduction edge passes over up to as many empty levels that are spread over fewer than ten atoms.", "run_times": ["r²SCAN and HSE06 on the channel's crystal (4 atoms): 11 s on 16 vCPUs (Intel Xeon).", "melt, quench and vibrations of the glass with PET-MAD, 6 runs (125 atoms): 1,809 to 3,033 s each on 4 vCPUs (AMD EPYC, Intel Xeon).", "r²SCAN relaxation of the glass in the DFT code, 6 runs (125 atoms): 130 to 569 s each on 16 vCPUs (AMD EPYC).", "levels of the glass in the DFT code, once with HSE06 and twice with dielectric-dependent PBE0, 6 runs (125 atoms): 205 to 572 s each on 16 vCPUs (AMD EPYC, Intel Xeon).", "melt and quench of the insulator on the channel with PET-MAD, 10 runs (302 atoms): 811 to 1,834 s each on 16 vCPUs (AMD EPYC, Intel Xeon).", "r²SCAN relaxation of the stack in the DFT code, 10 runs (392 atoms): 321 to 661 s each on 16 vCPUs (AMD EPYC, Intel Xeon)."]}